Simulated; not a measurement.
{"property": "capture of carriers at a defect's level", "host": "β-Ga₂O₃", "formula": "Ga2O3", "space_group": "C2/m", "defect": "Be on a site of Ga next to a vacancy of O", "symbol": "Be_Ga–v_O", "level": "(0/-1)", "lies_on": "site 1 of Ga's 2 kinds (4 O at a mean 1.84 Å in the crystal) and site 1 of O's 3 kinds (3 Ga at a mean 1.91 Å in the crystal)", "method": "Every value is calculated by DFT, and not measured, in our plane-wave PAW DFT code. Each is under its method's name: the screened hybrid HSE06; DD-r²SCAN, which is r²SCAN with a share of 1/ε∞ = 0.265 of unscreened exact exchange; the middle-range hybrid HISS; or plain r²SCAN, whose gap is too narrow. The cell has 170 sites, on r²SCAN's lattice, with one mean-value k-point and smooth cutoffs centred on 510 eV (HSE06 and HISS) and 540 eV (DD-r²SCAN and r²SCAN). Each charge's start came from a search of many sites, shapes and spins in r²SCAN and HSE06, on an earlier build. HSE06 relaxed those starts. To find two states that a downhill path joins, one charge's structure is then given the other charge and relaxed. Each method relaxed both states at those spins, and followed each along the line through the minima, with closed shells kept unpolarised. Lower electronic states were searched for at both minima's structures, and not at the other points. The points take a looser SCF tolerance than the default, which moved a test's energy by under 0.2 meV. Where the carrier leaves its orbital on the defect, the difference of the two curves is extended as a straight line. Levels have Kumagai and Oba's correction (Phys. Rev. B 89, 195205), and count from that method's own band edges. The ions beyond the cell are added, as a second vibration that a point charge displaces, to the relaxation energies, Huang–Rhys factors, light, barriers and cross-sections. Cross-sections follow Alkauskas, Yan and Van de Walle (Phys. Rev. B 90, 075202), on each method's anharmonic curves. All take HSE06's electron–phonon coupling with the bands within 26 meV of the edge, uncorrected for the cell's charge, and a point charge's Sommerfeld factor at HSE06's harmonic mean mass. That analysis is by our own code. There is no spin–orbit coupling, dispersion term, vibrational entropy or narrowing of the gap by vibrations.", "lab_check": {"result": "This kind missed most of the marks that were set before it was compared with measurements. Only its levels passed. The figures are HSE06's, mostly for Si, Ge and GaN, and no gate oxide or silicon nitride was checked.", "levels": "Passed in HSE06 and DD-r²SCAN, and missed in the other two. 55 of 57 were found, and missed by 0.13 eV on average (10% of the gap), and by up to 0.67. DD-r²SCAN's missed by 0.13, HISS's by 0.18 and r²SCAN's by 0.28. Differences within a host missed by 0.14 eV, which is 90% of their mean size, though those over 0.2 eV had the right sign in 93% of pairs. The only three in oxides (Ga₂O₃ and ZnO) were all about 0.4 eV too shallow (34 to 71% of their depth). HSE06's gaps of GaN and AlN are 8% too narrow, and the other hybrids' 5 to 16% too wide. Oxides' gaps may be further off.", "relaxation_energies": "Missed. 20 were too large by 0.17 eV on average (53% of the measured mean), as an offset and not a factor, and the other hybrids' were larger still. In GaN about 0.07 eV of that comes from how the measured ones are defined. Changes within a host were good to 28%, and those over 0.1 eV had the right sign in 96% of pairs. Ten phonon energies were 37% too low, largely as they leave out the ions beyond the cell.", "light": "Missed. All 16 energies were too low, by 0.45 eV on average (17%; DD-r²SCAN's missed by 12% and HISS's by 11%) and by up to 1.3 in ZnO, though changes over 0.2 eV within a host all had the right sign. Ten widths in GaN were within 11% on average, but their order was unreliable.", "cross_sections": "Missed badly. 30 of 44 got a value. The 16 that release under three times their relaxation energy were off by a median factor of 10, and by up to 10⁵. The other 14 were off by a median factor of about 6,000, and by up to 10¹⁰ or more, nearly all too low, as were all 7 at attractive centres.", "barriers": "Missed. The cross-sections' own had a value for only 11, which missed by 0.02 eV on average, or as much as their size. Of the 16 classical barriers on the curves, 8 were under 0.1 eV, and the rest were 0.12 to 2.3 eV. So a high barrier or a small cross-section here doesn't show that the real capture is slow."}, "known_error": "A random sample, of 69 levels of 25 defects, was repeated in HSE06 in a cell about twice as large, at one k-point. In gaps over 2 eV the levels moved by 0.3% of the gap on average, the relaxation energies by 1.5% of their mean and the barriers by 5% of theirs. In narrower gaps those were 1.3%, 7% and 27%, the last mostly in a few cases. Cross-sections typically moved under twofold, but at worst by over 10⁵ (in Ge). By the later, fuller set of those repeats, about one in nine distances between the minima, and one in seven Huang–Rhys factors, moved by 10% or more. Searching 26 crossings in all coordinates changed their barriers by about 20% of their mean, and lowered 5 by over 0.1 eV. In a small cell, VASP's HSE06 repeated 172 sums of the two relaxation energies to 0.3% of their mean in the wider gaps, and to 0.5% in the narrower. In one more it ended in another electronic state, and was 55% higher. A barrier that rests on an extended curve is rough. Searching 61 defects again, with three times the random moves, found a lower state at 7 of their 183 stable charges (4%).", "definitions": "Q is the mass-weighted distance along the straight line from the higher charge's minimum (x = 0) to the lower's (x = 1). A charge's relaxation energy is its energy at the other's structure above its own minimum. Its phonon energy is from the cell's curvature along Q about that minimum, and its Huang–Rhys factor counts the phonons in its relaxation. A barrier on the curves is the least classical energy at which the two states meet, with the carrier at its band's edge. Tunnelling or a crossing off the line can make a real activation energy far lower, and a repulsive centre's field adds to it. Marcus's is (released − λ)²/4λ, for the mean relaxation energy λ, where the two are within twofold. A capture is inverted if it releases more than the final charge's relaxation energy. Light's energies are vertical ones, between the level and that band's edge. They're given where they lie in the gap and both charges keep the carrier on the defect, and don't show that it glows. A width is at half height, for a Gaussian. It takes one vibration along the line for all those in the cell, and so is narrower than they would give wherever soft and stiff ones both take part. A cross-section is for direct capture by many phonons alone, into one final structure, and is the coefficient over √(3kT/m), with the density-of-states mass. It leaves out capture through excited or hydrogen-like states, other vibrations, Auger capture and light, so a real one can be far larger. The carrier is taken to be in its band, though many oxides trap holes by themselves. A host's atom between the sites, with an empty site beside it, has sometimes just swung aside by about 1 Å, with its bonds whole. A small v is a vacancy.", "notes_with_values_in_HSE06_unless_they_name_another_method": ["In this host HSE06 traps a hole with no defect, about 0.24 eV from its band's edge. So a defect binds one only by as much as its level is deeper than that.", "Some of these results are doubtful; see the notes after them."], "band_gap_eV": {"HSE06": 4.21, "DD-r²SCAN": 5.54, "HISS": 5.39, "r²SCAN": 3.02}, "level_above_valence_band_eV": {"HSE06": 3.79, "DD-r²SCAN": 4.6, "HISS": 4.46, "r²SCAN": 2.92}, "distance_between_the_minima_u½Å": {"HSE06": 5.56, "DD-r²SCAN": 5.68, "HISS": 5.85, "r²SCAN": 5.54}, "longest_move_of_an_atom_Å": {"HSE06": 0.45, "DD-r²SCAN": 0.55, "HISS": 0.52, "r²SCAN": 0.44}, "part_of_each_relaxation_energy_from_ions_beyond_the_cell_eV": 0.3, "states": [{"charge": 0, "net_spin_μB": 1, "structure_in_HSE06": "One Be lies 0.59 Å from a 4-fold site of Ga, with 3 O at 1.56 to 1.59 Å. A 3-fold site of O is empty, 2.43 Å from the Be.", "relaxation_energy_eV": {"HSE06": 1.92, "DD-r²SCAN": 2.04, "HISS": 2.17, "r²SCAN": 1.77}, "phonon_energy_meV": {"HSE06": 23, "DD-r²SCAN": 25, "HISS": 26, "r²SCAN": 21}, "Huang_Rhys_factor": {"HSE06": 74.0, "DD-r²SCAN": 73.0, "HISS": 77.0, "r²SCAN": 73.0}}, {"charge": -1, "net_spin_μB": 0, "structure_in_HSE06": "One Be lies 0.58 Å from a 4-fold site of Ga, with 3 O at 1.56 to 1.59 Å. A 3-fold site of O is empty, 2.41 Å from the Be. Of the host's other atoms, these have drawn together: Ga–Ga from 3.04 to 2.52 Å.", "relaxation_is_a_rough_one_from_an_extended_curve_in": "HSE06, DD-r²SCAN, HISS and r²SCAN", "relaxation_energy_eV": {"HSE06": 1.23, "DD-r²SCAN": 1.38, "HISS": 1.57, "r²SCAN": 1.34}, "phonon_energy_meV": {"HSE06": 23, "DD-r²SCAN": 23, "HISS": 24, "r²SCAN": 22}, "Huang_Rhys_factor": {"HSE06": 44.0, "DD-r²SCAN": 51.0, "HISS": 57.0, "r²SCAN": 51.0}}], "electron_capture": {"reaction": "Be_Ga–v_O(0) + e⁻ → Be_Ga–v_O(-1)", "centre": "neutral", "energy_released_eV": {"HSE06": 0.42, "DD-r²SCAN": 0.94, "HISS": 0.93, "r²SCAN": 0.1}, "barrier_rests_on_an_extended_curve_in": "DD-r²SCAN and r²SCAN", "barrier_on_the_curves_eV": {"DD-r²SCAN": 0.06}, "Marcus's_barrier_eV": {"HSE06": 0.21, "DD-r²SCAN": 0.09, "HISS": 0.12, "r²SCAN": 0.34}, "absorbed_light_that_frees_the_carrier_eV": {"HSE06": 2.34, "DD-r²SCAN": 2.98, "HISS": 3.1, "r²SCAN": 1.87}, "direct_multiphonon_cross_section_at_300_K_cm²": {"HSE06": 2.1e-16, "DD-r²SCAN": 1.1e-13, "HISS": 1.7e-14, "r²SCAN": 1.3e-18}, "its_range_among_the_hybrids_in_decades": 2.7, "in_HSE06": {"coupling_eV_per_u½Å": 0.14, "coupling_taken_at": "Be_Ga–v_O(-1)", "Sommerfeld_factor_at_300_K": 1.0, "coefficient_at_300_K_cm³_per_s": 4.8e-09, "cross_section_cm²": {"150 K": 1.2e-18, "450 K": 1.6e-15}, "its_activation_energy_near_300_K_eV": 0.15}}, "hole_capture": {"reaction": "Be_Ga–v_O(-1) + h⁺ → Be_Ga–v_O(0)", "centre": "attractive", "energy_released_eV": {"HSE06": 3.79, "DD-r²SCAN": 4.6, "HISS": 4.46, "r²SCAN": 2.92}, "barrier_rests_on_an_extended_curve_in": "r²SCAN", "Marcus's_barrier_eV": {"HSE06": 0.78, "DD-r²SCAN": 1.22, "HISS": 0.9, "r²SCAN": 0.3}, "emitted_light_eV": {"HSE06": 1.87, "DD-r²SCAN": 2.56, "HISS": 2.29, "r²SCAN": 1.15}, "its_width_at_0_K_eV": {"HSE06": 0.55, "DD-r²SCAN": 0.56, "HISS": 0.57, "r²SCAN": 0.53}, "doubts_on_the_cross_section": "An attractive centre often captures much faster through its hydrogen-like states.", "direct_multiphonon_cross_section_at_300_K_cm²": {"HSE06": 2.4e-21, "DD-r²SCAN": "under 1e-24", "HISS": 5.8e-24, "r²SCAN": 2.6e-17}, "in_HSE06": {"coupling_eV_per_u½Å": 0.014, "coupling_taken_at": "Be_Ga–v_O(-1)", "Sommerfeld_factor_at_300_K": 28.0, "coefficient_at_300_K_cm³_per_s": 1.4e-14, "cross_section_cm²": {"150 K": 9.7e-23, "450 K": 3.6e-20}, "its_activation_energy_near_300_K_eV": 0.16}}, "agreement_between_methods": {"the_level_lies": {"in the gap's upper half": "HSE06, DD-r²SCAN, HISS and r²SCAN"}, "the_lower_barrier_on_the_curves_is": {"the electron's": "HSE06, DD-r²SCAN and HISS", "the hole's": "r²SCAN"}, "the_electron's_capture_is": {"not inverted": "HSE06, DD-r²SCAN, HISS and r²SCAN"}, "the_hole's_capture_is": {"inverted": "HSE06, DD-r²SCAN, HISS and r²SCAN"}, "range_of_λ_among_the_hybrids_as_percent_of_its_mean": 17}, "atoms_in_HSE06": {"orbital_that_takes_the_carrier": "By Löwdin's projections at x = 0.5 and one k-point, which can make like atoms differ, it has 26% on Ga1 (mostly p), 25% on Ga2 (mostly p) and 8% on O4 (mostly p), and 7% on the half of the atoms that is furthest from the defect.", "bonds_and_near_distances_that_change_most_Å_from_0_to_-1": ["Ga1–Ga2 3.103 → 2.524", "Ga2–O6 2.006 → 2.520", "Ga1–O5 2.010 → 2.514", "Ga2–Be1 3.919 → 3.495", "Ga1–Be1 3.900 → 3.476", "Ga1–O4 2.071 → 2.200", "Ga4–O6 2.101 → 1.984", "Ga3–O5 2.102 → 1.988"], "shortest_distances_between_a_vacancy's_neighbours_Å": ["Ga–Ga 3.10 → 2.52 (3.04 in the perfect crystal)", "Ga–Be 3.90 → 3.48 (3.30 in the perfect crystal)", "Ga–Be 3.92 → 3.49 (3.30 in the perfect crystal)"], "columns": "atom | place at x = 0, in Å from the defect's middle | move to x = 1, in Å | moments at x = 0 and 1, in μB | Bader charges likewise", "nearest_atoms": ["Be1 | 0.32 0.00 1.17 | 0.00 0.00 -0.02 | 0.03 0.00 | 1.75 1.75", "O1 | 1.07 1.34 0.91 | 0.01 0.00 0.01 | 0.01 0.00 | -1.48 -1.48", "O2 | 1.07 -1.34 0.91 | 0.01 0.00 0.01 | 0.01 0.00 | -1.48 -1.48", "O3 | -1.08 0.00 1.92 | 0.00 0.00 -0.02 | 0.00 0.00 | -1.49 -1.49", "Ga1 | 0.07 -1.55 -2.40 | -0.09 0.28 0.33 | 0.23 0.00 | 1.73 1.40", "Ga2 | 0.07 1.55 -2.42 | -0.08 -0.29 0.32 | 0.22 0.00 | 1.76 1.42", "O4 | 0.21 0.01 -3.76 | -0.02 0.01 -0.09 | 0.07 0.00 | -1.35 -1.34", "O5 | 0.21 -3.03 -3.75 | -0.01 -0.08 -0.02 | 0.00 0.00 | -1.35 -1.34", "O6 | 0.20 3.04 -3.76 | -0.01 0.08 -0.03 | 0.00 0.00 | -1.35 -1.34", "Ga3 | 0.04 -4.56 -2.31 | 0.01 0.07 -0.03 | 0.00 0.00 | 2.04 2.05", "Ga4 | 0.03 4.56 -2.32 | 0.01 -0.08 -0.03 | 0.00 0.00 | 2.05 2.05"]}, "curves_in_HSE06": {"columns": "x | Q in u½Å | the cell's energy in eV above its own minimum, of Be_Ga–v_O(0) | of Be_Ga–v_O(-1). Brackets mark a point that the curve leaves out, as one charge's electrons are changing their state there or before it, and a dash one that wasn't obtained.", "points": ["-0.83 | -4.61 | 2.694 | (3.664)", "-0.68 | -3.80 | 1.502 | (2.449)", "-0.50 | -2.80 | 0.670 | (1.595)", "-0.29 | -1.59 | 0.182 | (1.097)", "0.00 | 0.00 | 0.000 | (0.808)", "0.25 | 1.39 | 0.111 | 0.597", "0.50 | 2.78 | 0.421 | 0.341", "0.75 | 4.17 | 0.919 | 0.105", "1.00 | 5.56 | 1.622 | 0.000", "1.30 | 7.25 | 2.790 | 0.216", "1.49 | 8.31 | 3.711 | 0.632", "1.70 | 9.48 | (4.911) | 1.438", "1.91 | 10.60 | – | 2.648"]}, "host_crystal": {"primitive_cell_Å": ["0.0000 3.0398 0.0000", "-1.3888 0.0000 5.6410", "6.1283 -1.5199 0.0022"], "supercell_matrix": [[-2, -2, -1], [-4, 1, 0], [1, -1, -2]], "nearest_image_Å": 12.6, "means_over_directions_in_r²SCAN": {"optical_permittivity": 3.78, "static_permittivity": 11.0, "mean_longitudinal_optical_phonon_meV": 80}, "masses_of_one_band_and_valley_in_HSE06": {"electron": {"density_of_states": 0.27, "harmonic_mean": 0.27}, "hole": {"density_of_states": 3.7, "harmonic_mean": 3.6}}}, "notes_on_the_results": {"notes_with_values_in_HSE06_unless_they_name_another_method": ["Be_Ga–v_O(0) is never the lowest charge (a negative U), by at least 0.61 eV: +1 and -1 are equal at 3.57 eV from the valence band's edge, though their lowest states and its own aren't all on one kind of site.", "This Be_Ga–v_O(-1) lies 0.83 eV above the lowest that was found at that charge, which lies on site 2 of Ga's 2 kinds (6 O at a mean 2.00 Å in the crystal) and site 3 of O's 3 kinds (3 Ga at a mean 1.87 Å in the crystal). The level between the two charges' lowest states, which needs a change of site, is at 2.96 eV from the valence band's edge."]}, "run_times": ["HSE06 relaxation and search for lower electronic states in our DFT code, 4 runs (169 atoms): 22 to 34 s each on one H100.", "HSE06 in our DFT code: both charges' relaxations, the points of both curves, and the searches for lower electronic states (169 atoms): 189 s on one H100.", "HSE06 relaxation of the perfect supercell, and band edges in the primitive cell, in our DFT code (170 atoms): 19 s on one H200.", "HSE06 electron–phonon couplings with the band edges in our DFT code (169 atoms): 156 s on one H100.", "DD-r²SCAN in our DFT code: both charges' relaxations, the points of both curves, and the searches for lower electronic states (169 atoms): 287 s on one H100.", "DD-r²SCAN relaxation of the perfect supercell, and band edges in the primitive cell, in our DFT code (170 atoms): 17 s on one H200.", "HISS in our DFT code: both charges' relaxations, the points of both curves, and the searches for lower electronic states (169 atoms): 269 s on one H100.", "HISS relaxation of the perfect supercell, and band edges in the primitive cell, in our DFT code (170 atoms): 51 s on one H200.", "r²SCAN in our DFT code: both charges' relaxations, the points of both curves, and the searches for lower electronic states (169 atoms): 938 s on 32 vCPUs (AMD EPYC 9755).", "r²SCAN relaxation of the perfect supercell, and band edges in the primitive cell, in our DFT code (170 atoms): 20 s on 32 vCPUs (AMD EPYC)."]}